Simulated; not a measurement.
{"formula": "Na3CeTh2Te6", "space_group": "C2/m", "property": "band gap", "method": {"name": "HSE06, without phonons or spin–orbit coupling", "program": "dft", "known_error": "In our tests HSE06 left no gap in two magnets that are measured to have one of about 1 eV or more."}, "notes": ["The calculation keeps the crystal's symmetry, so it could miss a gap that needs orbitals or charges to order, or atoms to pair.", "The remaining notes are on the crystal's structure and ground state.", "r²SCAN leaves the 4f electron of trivalent Ce at the Fermi level, which can make an insulator a metal. A partly filled 4f shell has several states in r²SCAN, and a calculation can end in one that is up to 0.1 eV per atom above the lowest.", "r²SCAN+rVV10 can give a metal moments that are too large, or that the real one lacks, and can choose the wrong order."], "structure": {"cell": {"a": 7.687, "b": 13.359, "c": 8.007, "beta": 108.77}, "sites": [["Na", "2a", 0, 0, 0], ["Na", "4g", 0, 0.335, 0], ["Ce", "2d", 0, 0.5, 0.5], ["Th", "4h", 0, 0.1662, 0.5], ["Te", "4i", 0.2449, 0, 0.7489], ["Te", "8j", 0.2517, 0.3305, 0.7481]], "relaxed_in": "r²SCAN+rVV10", "starting_structure": "a calculated one from the Alexandria database"}, "values": {"band_gap_eV": 0.0}, "ground_state": {"method": "r²SCAN+rVV10", "program": "dft", "energy_above_hull_meV_per_atom": 35, "band_gap_eV": 0.0, "magnetic_order": "antiferromagnetic"}, "run_times": {"this_property": ["HSE06 single point with band energies, with its SCF unconverged, 2 runs (24 atoms, 18 k-points, bands at 10 k-points, spin-polarised): 5.2 to 8.4 min each on 32 vCPUs (Intel Xeon).", "PBEsol+U single point, 2 runs (24 atoms, 4 k-points, spin-polarised): 75 s to 14 min each on 4 vCPUs (Intel Xeon).", "PBEsol+U search for the lowest filling of the orbitals (24 atoms, 4 k-points, spin-polarised, light settings): 5.1 min on 4 vCPUs (Intel Xeon).", "HSE06 single point with band energies (24 atoms, 18 k-points, bands at 10 k-points, spin-polarised): 33 min on 32 vCPUs (Intel Xeon).", "Together these used 26 vCPU-hours."]}}